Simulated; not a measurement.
{"property": "hyperfine couplings of a paramagnetic defect, as ESR and ENDOR would see them", "host": "monoclinic ZrO₂", "formula": "ZrO2", "defect": "Sc on a site of Zr next to Ti on a site of Zr", "symbol": "Sc_Zr–Ti_Zr", "charge": 0, "spin_S": "1/2", "method": "Every coupling is calculated by DFT, and not measured, in the plane-wave PAW program VASP 6.6.1 (a patched build), with the tensors as in Szász, Hornos, Marsman and Gali (Phys. Rev. B 88, 075202). Each is under its method's name: the screened hybrid HSE06; DD-PBE0, an unscreened hybrid with a share of 1/ε∞ = 0.206 of exact exchange (with ε∞ from r²SCAN in our DFT code); the meta-GGA r²SCAN; or the GGA PBEsol. With less exact exchange a trapped carrier tends to spread further. The cell has 144 sites, on r²SCAN's lattice from our DFT code, with the Γ point alone, a cutoff of 400 eV and the PAW files O, Sc_sv, Ti_sv and Zr_sv_GW. The starting structure and the spin came from an earlier search over sites, shapes and spins, in r²SCAN and HSE06 in our DFT code. HSE06 relaxed it at that spin, aiming at forces under 0.05 eV/Å. Each method was then made self-consistent at that one structure and spin, from HSE06's orbitals. The contact term includes VASP's perturbative term for the core's polarisation at O, Sc and Ti, which VASP finds with a GGA's potential in every method. It leaves out the frozen core's polarisation at Zr. The calculation is scalar-relativistic, with no spin–orbit coupling, and so has no g shift and no orbital term. It has no vibrations either. Nuclear spins, moments and abundances are from EasySpin's table, after Stone (IAEA INDC(NDS)-0658 and 0650).", "lab_check": "For nuclei other than transition-metal guests' own, the method passed its check against 73 measured couplings of 45 centres: HSE06's median error in a coupling's size was 7%, with 65 within 30%. DD-PBE0's was 7%, r²SCAN's 10% and PBEsol's 19%. HSE06's median error in 16 measured quadrupole couplings' sizes was 8%, and 58 of 71 centres had the point group of their source's model. Signs weren't checked, and many of the measured values were read from abstracts or from others' tables. Another 8 measured centres have no finished calculation.", "known_error": "In tests in HSE06 on a few centres, the largest coupling of the atom with the most spin changed by up to 7% in a cell twice as large (5 centres, in SiC, AlN, Si₃N₄ and HfO₂), by up to 3% with a higher cutoff and finer grids (9 centres), and by under 1% when relaxed further (10). In the first two of those tests, weaker couplings changed by up to 11% and 6%. All of those were at the Γ point. For five more centres in smaller cells of InGaZnO₄, In₂O₃ and ZnO, three of them at a mean-value point, the higher cutoff and finer grids changed none by over 4%. In narrower gaps the spin reaches further, and the errors are larger: for Se⁺ in Si, in PBEsol, 512 sites on a mesh changed the nearest Si's coupling by about 20%, and a weaker one by over a factor of two. Each PAW file was tested on a few small radicals or free ions, against all-electron X2C in PySCF in the same functional, with the coupling's operator by our own code. Each isotope below has VASP's error in a for the worst test with s-like spin, and for the worst with pure p or d spin, whose a comes from polarisation alone, where there was such a test. Those errors are percentages of the all-electron HSE06 value, and a positive one lies on the side away from zero. With p or d spin, much of r²SCAN's and PBEsol's difference from HSE06 in a is this error in the core's treatment, so b and the atoms' spins compare the functionals more fairly. The field gradients weren't tested in that way. Quadrupole couplings of B, Zn, Ga, Ge and In may be somewhat off. Searching 61 defects again, with three times the random moves, found a lower state at 7 of their 183 stable charges (4%).", "definitions": "Couplings are for H = S·A·I, with the state's whole spin S, and include the sign of the isotope's magnetic moment. The isotropic part a is the contact term. The axial part b is half of the dipolar principal value of largest size, so an axial tensor has a + 2b along its axis and a − b across it. At g = 2, 28.0 MHz splits a line by 1 mT. Vzz is the electric field gradient's principal value of largest size, and η is |Vxx − Vyy|/|Vzz|. In the methods other than HSE06, b and Vzz are from the principal values whose axes lie nearest to HSE06's. An atom's spin is the net spin, in electrons, of all the space that is nearer to it than to any other atom, so a vacancy's is shared among its neighbours. The parts by angular momentum are those within its PAW sphere, which misses much of a diffuse orbital and can take in some of a neighbour's. Places are in Å from the defect's middle. They and the axes are in the Cartesian frame of the primitive cell below. A small v is a vacancy.", "notes": ["The search met a lower state, at this charge or another, in which the host had rearranged further or another defect had formed. That state wasn't taken as a start.", "A small a of Zr is rough, and wasn't used in finding the point group. The couplings were calculated with VASP's fine grid doubled. "], "structure_in_HSE06": {"in_words": "One Sc lies on a 7-fold site of Zr, with 7 O at 2.12 to 2.34 Å. One Ti lies on a 7-fold site of Zr, with 7 O at 1.81 to 2.44 Å. Those two atoms are 3.78 Å apart.", "atoms_as_element_x_y_z_spin": ["Sc 1.42 -1.22 -0.26 -0.01", "Ti -1.42 1.22 0.26 0.00", "O -0.42 -0.09 -0.49 0.01", "O 0.09 2.37 0.52 0.00", "O -0.80 0.62 2.05 0.00", "O 0.52 -2.06 -1.98 0.05", "O 2.05 0.18 1.20 0.00", "O -2.20 2.64 -1.11 0.00", "O -3.05 0.18 1.15 0.00", "O 2.48 0.24 -1.45 0.00", "O 2.94 -2.45 -1.20 0.00", "O 0.05 -2.71 0.58 0.82", "O 2.46 -2.42 1.45 0.00", "O -2.68 2.85 1.48 0.00", "O -2.74 0.14 -1.48 0.00"]}, "spin_on_all_atoms_by_element": {"HSE06": {"O": 1.04, "Sc": -0.01, "Ti": 0.0, "Zr": -0.03}, "DD-PBE0": {"O": 1.04, "Sc": -0.01, "Ti": 0.0, "Zr": -0.03}, "r²SCAN": {"O": 1.05, "Sc": -0.01, "Ti": 0.0, "Zr": -0.04}, "PBEsol": {"O": 1.05, "Sc": -0.01, "Ti": 0.0, "Zr": -0.04}}, "isotopes": {"⁴⁵Sc": {"I": "7/2", "γ/2π_MHz/T": 10.359, "Q_barn": -0.22, "natural_abundance_percent": 100.0, "tests_on_radicals": {"with pure d spin": {"all_electron_a_in_HSE06_MHz": -230, "VASP's_error_percent": {"HSE06": 3, "r²SCAN": -24, "PBEsol": 4}}, "with s-like spin": {"all_electron_a_in_HSE06_MHz": 1569, "VASP's_error_percent": {"HSE06": -4, "r²SCAN": 1, "PBEsol": -4}}, "VASP's_error_in_b_in_HSE06_percent": 13}}, "⁴⁷Ti": {"I": "5/2", "γ/2π_MHz/T": -2.404, "Q_barn": 0.302, "natural_abundance_percent": 7.44, "tests_on_radicals": {"with pure d spin": {"all_electron_a_in_HSE06_MHz": 54.8, "VASP's_error_percent": {"HSE06": 21, "r²SCAN": -7}}, "with s-like spin": {"all_electron_a_in_HSE06_MHz": -40.1, "VASP's_error_percent": {"HSE06": -18, "r²SCAN": 28, "PBEsol": -20}}, "VASP's_error_in_b_in_HSE06_percent": 6}}, "¹⁷O": {"I": "5/2", "γ/2π_MHz/T": -5.774, "Q_barn": -0.0256, "natural_abundance_percent": 0.038, "tests_on_radicals": {"with s-like spin": {"all_electron_a_in_HSE06_MHz": -275, "VASP's_error_percent": {"HSE06": 3, "r²SCAN": 15, "PBEsol": 6}}, "with pure p spin": {"all_electron_a_in_HSE06_MHz": -58.8, "VASP's_error_percent": {"HSE06": 5, "r²SCAN": 69, "PBEsol": 19}}, "VASP's_error_in_b_in_HSE06_percent": 2}}, "⁹¹Zr": {"I": "5/2", "γ/2π_MHz/T": -3.975, "Q_barn": -0.176, "natural_abundance_percent": 11.22, "tests_on_radicals": {"with pure d spin": {"all_electron_a_in_HSE06_MHz": 241, "VASP's_error_percent": {"HSE06": 16, "r²SCAN": 58}}, "with s-like spin": {"all_electron_a_in_HSE06_MHz": -255, "VASP's_error_percent": {"HSE06": -12, "r²SCAN": -9, "PBEsol": -10}}, "VASP's_error_in_b_in_HSE06_percent": 0}}}, "about_the_shells": "No symmetry was imposed on the runs. The approximate point group has those of the crystal's operations that keep the nearby atoms within 0.07 Å (0.2 Å in a flexible network, if its bonds match), and the main spins and their couplings within 15%, in HSE06 or on a mesh if one was run. Spins and tensors are averaged over it, since the supercell and its k-point often have less symmetry than the defect. Where they split like nuclei by more than that, the group found is too low. A shell is the nuclei of one element that lie about as far from the defect's middle and whose principal values match within about 5% of the largest, by symmetry or by chance. Its values are their mean, and its place, neighbours and axis are those of one of them. Only the defect's own atoms, those with the most spin and the most strongly coupled are given, and none that lies nearly as close to the defect's image in the next cell. The values are for one frozen structure, whose spin can be gathered on fewer atoms than ESR finds. A real centre that hops or tunnels between like distortions shows their average, and one on another of the host's sites may differ.", "approximate_point_group": "C1", "shells": [{"nucleus": "⁴⁵Sc", "count": 1, "role": "the defect's own", "place_Å": "1.42 -1.22 -0.26", "from_the_nearest_atom_with_the_most_spin_Å": 2.19, "neighbours": "7 O at 2.12 to 2.34 Å", "spin_on_each_atom": {"HSE06": -0.007, "DD-PBE0": -0.008, "r²SCAN": -0.01, "PBEsol": -0.008}, "spin_in_its_sphere_in_HSE06": {"s": -0.001, "p": -0.002, "d": -0.008}, "isotropic_a_MHz": {"HSE06": -12.3, "DD-PBE0": -11.8, "r²SCAN": -14.1, "PBEsol": -8.87}, "core's_part_of_a_in_HSE06_MHz": 1.14, "axial_b_MHz": {"HSE06": 0.64, "DD-PBE0": 0.61, "r²SCAN": 0.44, "PBEsol": 0.37}, "principal_values_in_HSE06_MHz": [-13.2, -12.7, -11.0], "axis_of_b_in_HSE06": "0.35 0.91 -0.20", "quadrupole_coupling_eQVzz/h_MHz": {"HSE06": 16.0, "DD-PBE0": 15.9, "r²SCAN": 15.7, "PBEsol": 14.8}, "η_in_HSE06": 0.22}, {"nucleus": "⁴⁷Ti", "count": 1, "role": "the defect's own", "place_Å": "-1.42 1.22 0.26", "from_the_nearest_atom_with_the_most_spin_Å": 4.21, "neighbours": "7 O at 1.81 to 2.44 Å", "spin_on_each_atom": {"HSE06": -0.001, "DD-PBE0": -0.001, "r²SCAN": -0.002, "PBEsol": -0.002}, "spin_in_its_sphere_in_HSE06": {"d": -0.001}, "isotropic_a_MHz": {"HSE06": -0.01, "DD-PBE0": 0.0, "r²SCAN": 0.14, "PBEsol": 0.14}, "core's_part_of_a_in_HSE06_MHz": -0.05, "axial_b_MHz": {"HSE06": -0.05, "DD-PBE0": -0.04, "r²SCAN": -0.04, "PBEsol": -0.02}, "principal_values_in_HSE06_MHz": [-0.1, 0.05, 0.03], "quadrupole_coupling_eQVzz/h_MHz": {"HSE06": 20.4, "DD-PBE0": 20.3, "r²SCAN": 20.3, "PBEsol": 19.9}, "η_in_HSE06": 0.46}, {"nucleus": "¹⁷O", "count": 1, "role": "the one with the most spin in HSE06", "place_Å": "0.05 -2.71 0.58", "neighbours": "2 Zr at 2.18 to 2.26 Å and 1 Sc at 2.19 Å", "spin_on_each_atom": {"HSE06": 0.821, "DD-PBE0": 0.792, "r²SCAN": 0.706, "PBEsol": 0.529}, "spin_in_its_sphere_in_HSE06": {"s": 0.011, "p": 0.656}, "isotropic_a_MHz": {"HSE06": -44.5, "DD-PBE0": -40.4, "r²SCAN": -82.9, "PBEsol": -20.1}, "core's_part_of_a_in_HSE06_MHz": 103, "axial_b_MHz": {"HSE06": -121, "DD-PBE0": -118, "r²SCAN": -106, "PBEsol": -77.1}, "principal_values_in_HSE06_MHz": [-287, 77.2, 76.4], "axis_of_b_in_HSE06": "-0.46 0.54 0.71", "quadrupole_coupling_eQVzz/h_MHz": {"HSE06": -14.3, "DD-PBE0": -13.8, "r²SCAN": -12.2, "PBEsol": -8.33}, "η_in_HSE06": 0.1}, {"nucleus": "¹⁷O", "count": 1, "place_Å": "-0.26 -2.02 3.05", "from_the_nearest_atom_with_the_most_spin_Å": 2.59, "neighbours": "3 Zr at 2.06 to 2.23 Å", "spin_on_each_atom": {"HSE06": 0.09, "DD-PBE0": 0.099, "r²SCAN": 0.114, "PBEsol": 0.122}, "spin_in_its_sphere_in_HSE06": {"s": 0.003, "p": 0.081}, "isotropic_a_MHz": {"HSE06": -18.0, "DD-PBE0": -17.2, "r²SCAN": -22.6, "PBEsol": -11.2}, "core's_part_of_a_in_HSE06_MHz": 13.2, "axial_b_MHz": {"HSE06": -15.5, "DD-PBE0": -16.7, "r²SCAN": -18.8, "PBEsol": -18.9}, "principal_values_in_HSE06_MHz": [-49.0, -2.86, -2.27], "axis_of_b_in_HSE06": "-0.13 -0.05 0.99", "quadrupole_coupling_eQVzz/h_MHz": {"HSE06": -1.94, "DD-PBE0": -2.07, "r²SCAN": -2.2, "PBEsol": -2.15}, "η_in_HSE06": 0.71}, {"nucleus": "¹⁷O", "count": 1, "place_Å": "0.52 -2.06 -1.98", "from_the_nearest_atom_with_the_most_spin_Å": 2.69, "neighbours": "2 Zr at 2.05 to 2.07 Å and 1 Sc at 2.12 Å", "spin_on_each_atom": {"HSE06": 0.051, "DD-PBE0": 0.059, "r²SCAN": 0.08, "PBEsol": 0.097}, "spin_in_its_sphere_in_HSE06": {"s": 0.001, "p": 0.046}, "isotropic_a_MHz": {"HSE06": -8.33, "DD-PBE0": -8.22, "r²SCAN": -13.2, "PBEsol": -6.49}, "core's_part_of_a_in_HSE06_MHz": 7.54, "axial_b_MHz": {"HSE06": -9.0, "DD-PBE0": -10.2, "r²SCAN": -13.2, "PBEsol": -14.9}, "principal_values_in_HSE06_MHz": [-26.3, 0.84, 0.51], "axis_of_b_in_HSE06": "-0.24 -0.53 0.81", "quadrupole_coupling_eQVzz/h_MHz": {"HSE06": 1.01, "DD-PBE0": 1.08, "r²SCAN": 1.27, "PBEsol": 1.33}, "η_in_HSE06": 0.46}, {"nucleus": "¹⁷O", "count": 1, "place_Å": "-0.34 -5.36 -0.53", "from_the_nearest_atom_with_the_most_spin_Å": 2.9, "neighbours": "3 Zr at 2.04 to 2.18 Å", "spin_on_each_atom": {"HSE06": 0.027, "DD-PBE0": 0.03, "r²SCAN": 0.037, "PBEsol": 0.046}, "spin_in_its_sphere_in_HSE06": {"s": 0.001, "p": 0.025}, "isotropic_a_MHz": {"HSE06": -4.25, "DD-PBE0": -3.98, "r²SCAN": -6.0, "PBEsol": -2.58}, "core's_part_of_a_in_HSE06_MHz": 4.12, "axial_b_MHz": {"HSE06": -4.97, "DD-PBE0": -5.35, "r²SCAN": -6.45, "PBEsol": -7.29}, "principal_values_in_HSE06_MHz": [-14.2, 0.9, 0.55], "axis_of_b_in_HSE06": "0.46 0.89 0.01", "quadrupole_coupling_eQVzz/h_MHz": {"HSE06": -0.95, "DD-PBE0": -0.95, "r²SCAN": -0.99, "PBEsol": -0.93}, "η_in_HSE06": 0.56}, {"nucleus": "⁹¹Zr", "count": 1, "place_Å": "-1.67 -4.01 0.22", "from_the_nearest_atom_with_the_most_spin_Å": 2.18, "neighbours": "7 O at 2.04 to 2.26 Å", "spin_on_each_atom": {"HSE06": -0.012, "DD-PBE0": -0.012, "r²SCAN": -0.013, "PBEsol": -0.011}, "spin_in_its_sphere_in_HSE06": {"s": -0.002, "p": -0.001, "d": -0.009}, "isotropic_a_MHz": {"HSE06": 10.3, "DD-PBE0": 10.0, "r²SCAN": 9.63, "PBEsol": 7.98}, "axial_b_MHz": {"HSE06": 0.45, "DD-PBE0": 0.39, "r²SCAN": 0.32, "PBEsol": 0.18}, "principal_values_in_HSE06_MHz": [11.2, 10.1, 9.57], "axis_of_b_in_HSE06": "0.62 0.76 0.20", "quadrupole_coupling_eQVzz/h_MHz": {"HSE06": 14.2, "DD-PBE0": 13.8, "r²SCAN": 12.4, "PBEsol": 10.7}, "η_in_HSE06": 0.84}, {"nucleus": "⁹¹Zr", "count": 1, "place_Å": "0.97 -3.56 2.46", "from_the_nearest_atom_with_the_most_spin_Å": 2.26, "neighbours": "7 O at 2.06 to 2.26 Å", "spin_on_each_atom": {"HSE06": -0.014, "DD-PBE0": -0.013, "r²SCAN": -0.013, "PBEsol": -0.01}, "spin_in_its_sphere_in_HSE06": {"s": -0.002, "p": -0.001, "d": -0.01}, "isotropic_a_MHz": {"HSE06": 9.51, "DD-PBE0": 8.89, "r²SCAN": 8.47, "PBEsol": 7.27}, "axial_b_MHz": {"HSE06": 0.44, "DD-PBE0": 0.42, "r²SCAN": 0.4, "PBEsol": 0.27}, "principal_values_in_HSE06_MHz": [10.4, 9.42, 8.72], "axis_of_b_in_HSE06": "0.29 -0.66 0.69", "quadrupole_coupling_eQVzz/h_MHz": {"HSE06": -32.7, "DD-PBE0": -32.5, "r²SCAN": -31.9, "PBEsol": -31.2}, "η_in_HSE06": 0.63}], "agreement_between_methods": {"about": "Each is against HSE06. The overlap is 1 − Σ|s − s′|/Σ(|s| + |s′|) over all atoms, and is 1 where their spins are the same. The counts and the mean are over the shells above that have a principal value of 5 MHz or more in HSE06, and the mean is of the changes' sizes, in the principal value whose axis lies nearest to that of HSE06's largest. DD-PBE0 has nearly HSE06's share of exact exchange in this host, so their agreement is little test.", "DD-PBE0": {"overlap_of_the_atoms'_spins": 0.97, "shells_with_the_same_sign_of_a": "7 of 7", "same_strongest_shell": true, "mean_change_in_the_largest_principal_value_percent": 5}, "r²SCAN": {"overlap_of_the_atoms'_spins": 0.89, "shells_with_the_same_sign_of_a": "7 of 7", "same_strongest_shell": true, "mean_change_in_the_largest_principal_value_percent": 20}, "PBEsol": {"overlap_of_the_atoms'_spins": 0.72, "shells_with_the_same_sign_of_a": "7 of 7", "same_strongest_shell": true, "mean_change_in_the_largest_principal_value_percent": 25}}, "host_crystal": {"space_group": "P2_1/c", "primitive_cell_Å": ["5.1534 0.0000 -0.0098", "0.0000 5.2249 0.0000", "-0.8617 0.0000 5.2606"], "supercell_matrix": [[-1, -2, -1], [1, -2, 1], [-2, 1, 1]], "nearest_image_Å": 12.5}, "run_times": ["a rough start in PBEsol or PBEsol+U, an HSE06 relaxation, and the couplings in HSE06 and then in the three other methods, in VASP (144 atoms): 11,719 s on 16 vCPUs (Intel Xeon)."]}